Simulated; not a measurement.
{"formula": "Ca2AgRh3O8", "space_group": "R3m", "property": "phonon spectrum", "method": {"name": "harmonic phonons by finite displacements in r²SCAN", "program": "The DFT code for the forces and phonopy 4.13 for the interpolation, with our own scripts for the force constants and sums", "known_error": "In our tests of r²SCAN on magnetic insulators, mostly with a U, the highest optical frequency at Γ, without any longitudinal shift, was typically 1% from the measured one and at worst 35% (17 crystals), and the entropy, which lacks the spins' part, up to 22% too low (4)."}, "notes": ["The force constants are from frozen waves at 6 distinct wavevectors, on a superlattice that is at least 12 Å across.", "Its magnetic state has less symmetry than its space group, as has any distortion that comes with it, which can split modes, and where it makes two kinds of one named point, the softer is listed.", "The sums over the modes are given whether or not the crystal survives to each temperature, and leave out anharmonicity, thermal expansion and the spins' part.", "An instability between the calculated wavevectors could be missed, as could a weak one to a uniform strain.", "The Debye temperature is that of a Debye spectrum with the same mean frequency, and can lie far from the usual one, which rests on the sound waves.", "Wavevectors q are in the reciprocal axes of the conventional cell.", "The remaining notes are on the crystal's structure and ground state.", "r²SCAN can choose the wrong magnetic order, or give one to a crystal that really has none."], "caution": "Some of these results are doubtful; see the notes after them.", "structure": {"cell": {"a": 6.262, "c": 15.953}, "sites": [["Ag", "3a", 0, 0, 0], ["Ca", "3a", 0, 0, 0.2499], ["Ca", "3a", 0, 0, 0.6308], ["Rh", "9b", 0.1672, 0.8328, 0.4618], ["O", "3a", 0, 0, 0.3968], ["O", "3a", 0, 0, 0.8591], ["O", "9b", 0.1495, 0.8505, 0.7327], ["O", "9b", 0.1855, 0.8145, 0.1951]], "relaxed_in": "r²SCAN", "starting_structure": "a calculated one from the Alexandria database"}, "values": {"has_imaginary_modes": false, "highest_frequency_cm-1": 632, "optical_frequencies_at_gamma_cm-1": [87, 88, 103, 152, 159, 162, 183, 192, 192, 244, 250, 286, 299, 302, 320, 347, 350, 377, 415, 417, 425, 432, 434, 450, 451, 457, 459, 473, 493, 493, 497, 509, 520, 524, 552, 563, 567, 593, 615], "frequencies_at_zone_boundary_cm-1": {"q = (0, 0, 3/2)": [48, 49, 84, 87, 98, 136, 142, 151, 161, 197, 207, 211, 229, 235, 274, 280, 304, 304, 354, 355, 357, 418, 421, 428, 429, 447, 453, 462, 465, 473, 476, 492, 497, 505, 507, 518, 521, 552, 558, 561, 588, 632], "q = (1/2, 0, 1/2)": [61, 62, 84, 85, 97, 133, 142, 154, 170, 186, 212, 213, 224, 232, 240, 275, 282, 339, 346, 367, 394, 398, 409, 423, 435, 436, 461, 466, 476, 482, 487, 505, 507, 516, 523, 528, 531, 544, 552, 569, 583, 610], "q = (0, 1/2, 1)": [67, 71, 88, 99, 100, 137, 139, 165, 190, 193, 194, 216, 229, 229, 239, 259, 300, 324, 354, 367, 399, 403, 409, 422, 431, 434, 459, 464, 480, 484, 489, 498, 510, 515, 520, 531, 538, 544, 557, 571, 583, 594]}, "dispersion_cm-1": {"(ζ, 0, 0)": {"ζ = 0": [0, 0, 0, 87, 88, 103, 152, 159, 162, 183, 192, 192, 244, 250, 286, 299, 302, 320, 347, 350, 377, 415, 417, 425, 432, 434, 450, 451, 457, 459, 473, 493, 493, 497, 509, 520, 524, 552, 563, 567, 593, 615], "ζ = 3/4*": [51, 66, 84, 87, 103, 132, 133, 164, 168, 171, 199, 208, 229, 240, 277, 285, 287, 340, 353, 353, 360, 409, 419, 419, 427, 445, 456, 467, 470, 476, 486, 489, 504, 511, 513, 524, 526, 551, 552, 569, 588, 615], "ζ = 3/2": [67, 71, 88, 99, 100, 137, 139, 165, 190, 193, 194, 216, 229, 229, 239, 259, 300, 324, 354, 367, 399, 403, 409, 422, 431, 434, 459, 464, 480, 484, 489, 498, 510, 515, 520, 531, 538, 544, 557, 571, 583, 594]}, "(ζ, ζ, 0)": {"ζ = 0": [0, 0, 0, 87, 88, 103, 152, 159, 162, 183, 192, 192, 244, 250, 286, 299, 302, 320, 347, 350, 377, 415, 417, 425, 432, 434, 450, 451, 457, 459, 473, 493, 493, 497, 509, 520, 524, 552, 563, 567, 593, 615], "ζ = 1/3*": [65, 70, 85, 98, 112, 136, 150, 159, 171, 181, 193, 213, 221, 238, 256, 270, 289, 312, 347, 376, 393, 403, 416, 422, 433, 442, 459, 469, 474, 488, 493, 502, 509, 516, 524, 533, 538, 546, 552, 569, 580, 599], "ζ = 1/2": [67, 70, 86, 99, 100, 137, 139, 165, 193, 194, 198, 216, 226, 230, 238, 259, 290, 322, 352, 365, 397, 404, 406, 423, 432, 435, 463, 470, 476, 483, 490, 505, 509, 515, 518, 524, 539, 550, 553, 571, 578, 591]}, "(0, 0, ζ)": {"ζ = 0": [0, 0, 0, 87, 88, 103, 152, 159, 162, 183, 192, 192, 244, 250, 286, 299, 302, 320, 347, 350, 377, 415, 417, 425, 432, 434, 450, 451, 457, 459, 473, 493, 493, 497, 509, 520, 524, 552, 563, 567, 593, 615], "ζ = 3/4*": [32, 32, 84, 86, 88, 114, 146, 152, 161, 192, 196, 199, 237, 244, 282, 296, 303, 308, 351, 353, 365, 416, 419, 430, 432, 442, 448, 457, 460, 463, 473, 492, 497, 503, 507, 521, 521, 553, 561, 565, 588, 624], "ζ = 3/2": [48, 49, 84, 87, 98, 136, 142, 151, 161, 197, 207, 211, 229, 235, 274, 280, 304, 304, 354, 355, 357, 418, 421, 428, 429, 447, 453, 462, 465, 473, 476, 492, 497, 505, 507, 518, 521, 552, 558, 561, 588, 632]}}, "density_of_states": {"bin_width_cm-1": 40, "percent_of_modes": [0, 5, 7, 6, 7, 7, 5, 4, 5, 4, 11, 9, 12, 10, 5, 2]}, "mean_frequency_cm-1": 351, "mean_frequency_by_element_cm-1": {"Ag": 88, "Ca": 231, "Rh": 252, "O": 450}, "debye_temperature_of_the_mean_frequency_K": 673, "widest_gap_cm-1": 0, "zero_point_energy_meV_per_atom": 65.2, "vibrational_free_energy_meV_per_atom": {"50 K": 65, "100 K": 63, "200 K": 54, "298 K": 38, "600 K": -48, "1000 K": -218}, "vibrational_entropy_J_per_K_mol_atoms": {"50 K": 1.5, "100 K": 4.8, "200 K": 12.4, "298 K": 19.3, "600 K": 34.4, "1000 K": 46.6}, "isochoric_heat_capacity_J_per_K_mol_atoms": {"50 K": 2.9, "100 K": 7.3, "200 K": 15.0, "298 K": 19.2, "600 K": 23.3, "1000 K": 24.3}, "isochoric_specific_heat_at_298_K_J_per_g_K": 0.431, "mean_on_site_force_constant_N_per_m": {"Ag": 61, "Ca": 149, "Rh": 490, "O": 204}, "rms_displacement_along_one_axis_at_298_K_Å": null, "rms_displacement_along_one_axis_at_0_K_Å": null, "rms_displacement_by_axis_at_298_K_Å": null}, "ground_state": {"method": "r²SCAN", "program": "dft", "energy_above_hull_meV_per_atom": 69, "magnetic_order": "antiferromagnetic"}, "notes_on_the_results": {"notes": ["No Born charges could be had, so the LO–TO splitting is left out near Γ, and the top of each band of modes may be too low. So may the highest frequency, and any gap between the bands may be too wide or not be real.", "No mode is imaginary at the wavevectors that were calculated. Between them the interpolation dips to 19i cm⁻¹ in a few modes, which is probably its own error. Calculated directly at q = (1/8, 1/8, 0), where it gave 18i, the lowest mode is 27 cm⁻¹.", "The zone's boundary is listed only where a wave doubles the cell. The softest mode there has 44% of its kinetic energy on Rh, 37% on Ag and 15% on O, and moves the atoms mostly perpendicular to c. Ag moves furthest.", "The spectrum has no gap wider than 6 cm⁻¹.", "The displacements are unsettled and may be far off, and the sums at 50 to 200 K are less sure than the rest, since they rest on the longest waves, which the interpolation makes too soft.", "The forces are those of its calculated antiferromagnetic order at 0 K.", "The dispersion's lines are in the reciprocal axes of the conventional cell, and run from Γ up to the wave that doubles the primitive cell. A point with * is interpolated, which is least sure for the lowest branches, and can make a real mode imaginary. The moments make some equivalent directions unlike. Each line is only one of those, and its indices don't say which. Here the interpolation may well make the lowest modes too soft. Without the LO–TO splitting, its longitudinal modes may be too low at ζ = 0, and any interpolated point is less sure.", "The remaining notes are on the crystal's structure and ground state.", "In its magnetic order, a distortion shifts atoms by up to 0.01 Å, which is averaged out in the structure that is given.", "Without a U, the gap in r²SCAN of a compound with moments on an open d shell can be several times too narrow.", "The ground state leaves out spin–orbit coupling, which is strong on Rh, and can change or remove the moments, and with them the order and any gap."]}, "run_times": {"this_property": ["r²SCAN single point, 211 runs (spin-polarised): from 74 s (28 atoms, 192 k-points) to 17 min (56 atoms, 96 k-points) on 16 vCPUs, summing to 16 h.", "r²SCAN single point, 21 runs (224 atoms, 20 k-points, spin-polarised): 9.5 to 39 min each on 32 vCPUs, summing to 7.3 h.", "PBEsol+U single point, 6 runs (28 atoms, 30 k-points, spin-polarised): 66 s to 2.5 min each on 4 vCPUs (Intel Xeon), summing to 11 min.", "PBEsol+U single point, 2 runs (28 atoms, spin-polarised): 25 s (108 k-points) and 36 s (144 k-points) on 16 vCPUs (AMD EPYC).", "PBEsol+U search for the lowest filling of the orbitals (28 atoms, 9 k-points, spin-polarised, light settings): 3.8 min on 4 vCPUs (Intel Xeon).", "PBEsol+U relaxation (28 atoms, 64 k-points, spin-polarised, 6 steps): 21 s on 16 vCPUs (AMD EPYC).", "PBEsol+U single point with band energies, 2 runs (28 atoms, 108 k-points, spin-polarised): 41 s (bands at 21 k-points) and 79 s (bands at 142 k-points) on 16 vCPUs (AMD EPYC).", "phonopy, phonon spectrum and thermal properties from given force constants (14 atoms): 3 s on 4 vCPUs (AMD EPYC).", "phonopy, phonon density of states from given force constants (14 atoms): 2 s on 4 vCPUs (AMD EPYC).", "phonopy, phonon dispersion from given force constants (14 atoms): 2 s on 4 vCPUs (AMD EPYC).", "Together these used 498 vCPU-hours."]}}